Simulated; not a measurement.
{"title": "Infrared bands before and after a step. GeH₄(g) → GeH₃* + H*, at an adatom and the nearest rest atom (bare Si and bare Si) on Si(111)-2×2 with adatoms", "sort": "dissociative adsorption", "process": "epitaxy on Si from the vapour, or its doping, pretreatment or contamination", "equation": "GeH₄(g) → GeH₃* + H*", "surface": "Si(111)-2×2 with adatoms: one adatom over a second-layer atom (the T4 site) and one rest atom in each 2×2 unit, as a model of the clean face's larger reconstruction. It is clean. The site is an adatom and the nearest rest atom (Si and Si), which are bare. In the equation, * marks a group on the surface.", "molecules": ["germane"], "series": [{"series": "dissociative adsorption, as the face changes (reaction: GeH₄(g) → GeH₃* + H*; crystal: Si; cover of the other sites: none)", "what_changes": "the face", "here": "(111)-2×2 with adatoms, at an adatom and the nearest rest atom (bare Si and bare Si)"}, {"series": "dissociative adsorption, as the reaction changes (crystal: Si; face: (111)-2×2 with adatoms; cover of the other sites: none; at an adatom and the nearest rest atom (bare Si and bare Si))", "what_changes": "the reaction", "here": "GeH₄(g) → GeH₃* + H*"}, {"series": "dissociative adsorption, as the crystal changes (reaction: GeH₄(g) → GeH₃* + H*; face: (111)-2×2 with adatoms; cover of the other sites: none; site: an adatom and the nearest rest atom)", "what_changes": "the crystal", "here": "Si, at an adatom and the nearest rest atom (bare Si and bare Si)"}], "method": {"structures": "The slab has 8 atomic layers, and was built at the bulk's r²SCAN+rVV10 lattice constants. Its lowest two layers are held, as is the underside's ending of H. The top's reconstruction and cover were chosen, and weren't tested against others. A learned potential (or in a few steps a rule) proposed the step's product, and r²SCAN+rVV10 in our DFT code relaxed it and the surface before the step. Lower forms may exist. The group at Ge112 after the step was first turned by half a turn about its bond to Si110, from the top of its torsion. The periodic cell is 13.31 by 13.31 Å at 60°, with about 10 Å of vacuum along z. For this record each method relaxed all but the 36 held atoms again, in that same cell, by our quasi-Newton optimiser on VASP's forces, to 0.015 eV/Å unless a doubt says otherwise.", "dft": "Plane-wave PAW DFT in VASP 6.6.1, with a cutoff of 520 eV, a 2×2 mesh of k-points shifted from Γ by 0.5 and 0.5 of a step, Gaussian smearing of 0.02 eV, a dipole correction, and no spin unless a note says so. A value is r²SCAN+rVV10's unless it names another method.", "vibrations": "Each method's force constants are from central differences of its forces, at ±0.03 Å, or ±0.015 Å for an H on C, N, O, F or another H. Only the atoms whose positions are listed move: the added and the reacting groups, some other groups whose bond to H the step stretches, shortens or turns, and some of the atoms that hold them. The others are held in place, and atoms that a translation of the slab relates share their constants.", "bands": "A band gathers nearby modes with one assignment, and gives their summed intensity and their mean wavenumber, weighted by the intensities of r²SCAN+rVV10's modes. Another method's modes, and those with every moving H replaced by D, are matched by overlap, and left out where that is poor. Modes under 300 cm⁻¹ aren't given, nor the slab's own, nor most that are dark because like groups move out of phase. A band's coupling is the kinetic energy that the held neighbours would have as free masses, as a share of its own. It's stated from 4%, where the band is less sure, and the band is left out from 8%, or from 30% for a ligand's own motion. Some that are given still lie among the slab's own phonons, and would mix with them.", "assignments": "Our code makes the assignments, by each bond's share of the potential energy and the bends' kinetic energies. Shares are rough for bends, and for bonds in a ring or a bridge, so a name with a share under half is unsure too. “On” lists a group's bonded neighbours, and a dash says nothing of a bond's order. Symmetric and antisymmetric compare a bridge's bonds to like atoms, and otherwise the like bonds of the atom that is named first. A force constant is the Cartesian one between the bond's two atoms, along the bond, and not a valence one.", "intensities": "An intensity is the usual double-harmonic one, per mole of cells, for only the named directions of the field. The normal one is from the slope of the whole cell's dipole, so it includes the slab's screening, and is that for a field in the vacuum. That slope is found from the forces in fields of ±0.1 V/Å. The in-plane one sums both directions, from PBEsol's Born charges by perturbation theory, with no dipole correction. These are rough on so few k-points, and what their sum misses zero by is taken off the slab's own heavy atoms.", "anharmonicity": "“With anharmonicity” is an estimate for stretches of H, which takes each bond as a Morse oscillator whose exponent is from DFT's forces at ±0.06 Å, with one exponent for all of a carbon's H. It's rough for hydrogen-bonded groups."}, "known_errors": ["Against 31 measured bands of groups on semiconductors, r²SCAN+rVV10's wavenumbers (with anharmonicity for stretches of H, and otherwise harmonic) are a median 0.6% off, or 12 cm⁻¹, with 12 too high. 30 are within 6%, and the worst is 7% off. Of 23 differences of 20 cm⁻¹ or more between like bands, 23 have the right sign, and their median error is 30%. That passed our marks, which were a median of 2.5%, nine in ten within 6%, four signs in five, and differences to 50%.", "Intensities weren't checked on surfaces. In 21 measured bands of 8 small gases, r²SCAN+rVV10's are a median 18% off, and lie between 0.7 and 1.6 times the measured ones, which are themselves unsure by 10 to 20%.", "On 10 structures, letting one more shell of atoms move moved the bands above 1200 cm⁻¹ by a median of under 0.1% (at most 0.9%), and moved or split the lower ones by a median 0.7% (at most 7.4%). The former's intensities of over 10 km/mol changed by a median of under 1% (at most 87%).", "On 10 structures, a cutoff of 800 eV with finer grids (or on a metal a finer k-mesh and semicore shells) moved the bands above 1200 cm⁻¹ by a median 0.4% (at most 0.9%), and moved or split the lower ones by a median 0.2% (at most 2.1%). The former's intensities of over 10 km/mol changed by a median 3% (at most 25%).", "Wavenumbers are unscaled, and are for this one structure at rest, with its periodic images moving in phase. Overtones, Fermi resonances, line widths, temperature, other conformers and sites, and coupling to groups that are held are all left out."], "after_the_step": {"moving_atoms": "GeSi₂H₄", "modes_given": "12 of 21", "bands": [{"assignment": "Si–H stretch of SiH on three Si", "at": "Si3", "modes": 1, "harmonic_per_cm": {"r²SCAN+rVV10": 2152, "rev-vdW-DF2": 2072, "PBEsol": 2088}, "with_anharmonicity_per_cm": 2072, "harmonic_with_D_per_cm": 1547, "normal_intensity_km_per_mol": {"r²SCAN+rVV10": 7.4, "rev-vdW-DF2": 7.2, "PBEsol": 5.2}, "in_plane_intensity_km_per_mol": {"PBEsol": 0.1}, "bond_Å": {"r²SCAN+rVV10": 1.494, "rev-vdW-DF2": 1.507, "PBEsol": 1.508}, "force_constant_eV_per_Å2": 16.0}, {"assignment": "antisymmetric Ge–H stretch of GeH₃ on Si", "at": "Ge112", "modes": 2, "harmonic_per_cm": {"r²SCAN+rVV10": 2142, "rev-vdW-DF2": 2064, "PBEsol": 2084}, "range_per_cm": [2139, 2145], "with_anharmonicity_per_cm": 2065, "harmonic_with_D_per_cm": 1527, "normal_intensity_km_per_mol": {"r²SCAN+rVV10": 2.4, "rev-vdW-DF2": 0.8, "PBEsol": 0.6}, "in_plane_intensity_km_per_mol": {"PBEsol": 230}, "bond_Å": {"r²SCAN+rVV10": 1.529, "rev-vdW-DF2": 1.542, "PBEsol": 1.537}, "force_constant_eV_per_Å2": 15.8}, {"assignment": "symmetric Ge–H stretch of GeH₃ on Si", "at": "Ge112", "modes": 1, "harmonic_per_cm": {"r²SCAN+rVV10": 2119, "rev-vdW-DF2": 2036, "PBEsol": 2058}, "with_anharmonicity_per_cm": 2042, "harmonic_with_D_per_cm": 1502, "normal_intensity_km_per_mol": {"r²SCAN+rVV10": 67, "rev-vdW-DF2": 71, "PBEsol": 60}, "in_plane_intensity_km_per_mol": {"PBEsol": 2.5}, "bond_Å": {"r²SCAN+rVV10": 1.53, "rev-vdW-DF2": 1.542, "PBEsol": 1.537}, "force_constant_eV_per_Å2": 15.7}, {"assignment": "antisymmetric deformation of GeH₃ on Si", "at": "Ge112", "modes": 2, "harmonic_per_cm": {"r²SCAN+rVV10": 879, "rev-vdW-DF2": 846, "PBEsol": 841}, "harmonic_with_D_per_cm": 625, "normal_intensity_km_per_mol": {"r²SCAN+rVV10": 0.1, "rev-vdW-DF2": 0.1, "PBEsol": 0.1}, "in_plane_intensity_km_per_mol": {"PBEsol": 93}}, {"assignment": "umbrella of GeH₃ on Si", "at": "Ge112", "modes": 1, "harmonic_per_cm": {"r²SCAN+rVV10": 766, "rev-vdW-DF2": 741, "PBEsol": 731}, "harmonic_with_D_per_cm": 550, "normal_intensity_km_per_mol": {"r²SCAN+rVV10": 180, "rev-vdW-DF2": 180, "PBEsol": 160}, "in_plane_intensity_km_per_mol": {"PBEsol": 0.1}}, {"assignment": "bend of SiH on three Si", "at": "Si3", "modes": 2, "harmonic_per_cm": {"r²SCAN+rVV10": 628, "rev-vdW-DF2": 603, "PBEsol": 592}, "range_per_cm": [626, 630], "harmonic_with_D_per_cm": 468, "normal_intensity_km_per_mol": {"r²SCAN+rVV10": 0.0, "rev-vdW-DF2": 0.0, "PBEsol": 0.0}, "in_plane_intensity_km_per_mol": {"PBEsol": 580}}, {"assignment": "rock of GeH₃ on Si", "at": "Ge112", "modes": 2, "harmonic_per_cm": {"r²SCAN+rVV10": 447, "rev-vdW-DF2": 428, "PBEsol": 428}, "range_per_cm": [445, 449], "harmonic_with_D_per_cm": 342, "normal_intensity_km_per_mol": {"r²SCAN+rVV10": 0.0, "rev-vdW-DF2": 0.1, "PBEsol": 2.1}, "in_plane_intensity_km_per_mol": {"PBEsol": 15}}, {"assignment": "Si–Ge stretch of GeH₃ on Si", "at": "Ge112", "share_percent": 56, "mixed_with": "motion of the slab's own bonds (44%)", "coupling_percent": 8, "modes": 1, "harmonic_per_cm": {"r²SCAN+rVV10": 438, "rev-vdW-DF2": 423, "PBEsol": 429}, "harmonic_with_D_per_cm": 438, "normal_intensity_km_per_mol": {"r²SCAN+rVV10": 5.3, "rev-vdW-DF2": 5.4, "PBEsol": 3.4}, "in_plane_intensity_km_per_mol": {"PBEsol": 1.3}, "bond_Å": {"r²SCAN+rVV10": 2.383, "rev-vdW-DF2": 2.399, "PBEsol": 2.387}, "force_constant_eV_per_Å2": 8.4}], "agreement": "rev-vdW-DF2's wavenumbers lie a mean 3.7% below r²SCAN+rVV10's, and it agrees on the order of 6 of 6 pairs of bands 20 to 200 cm⁻¹ apart. PBEsol's wavenumbers lie a mean 3.7% below r²SCAN+rVV10's, and it agrees on the order of 6 of 6 pairs of bands 20 to 200 cm⁻¹ apart.", "positions_Å": "Si3 5.55 1.92 16.51; Si110 9.99 1.92 17.82; Ge112 9.98 1.89 20.20; H113 5.53 1.92 18.00; H114 10.66 0.62 20.71; H115 10.73 3.11 20.75; H116 8.54 1.92 20.72"}, "difference_spectrum": {"about": "r²SCAN+rVV10's harmonic spectrum of the moving groups alone, after the step less before, for a field along the normal, with Gaussian lines 20 cm⁻¹ wide at half height. These are its largest peaks above 950 cm⁻¹ that come from the bands given, each as the km/mol of one line of the same height. A band that only shifts makes a loss beside a gain, though one of the two can be too low or too weak to be listed. Gases aren't included. Nor are any groups that were held, whose intensities can change by as much or more, as an adsorbate screens or turns them.", "peaks": [{"per_cm": 2150, "gain": 8.4, "mostly": "Si–H stretch of SiH on three Si"}, {"per_cm": 2119, "gain": 67, "mostly": "symmetric Ge–H stretch of GeH₃ on Si"}]}, "notes": ["No bands were calculated before the step, where the reacting site has only bare atoms."], "run_times": ["r²SCAN+rVV10 relaxation in VASP, after a rough warm-up in PBEsol (116 atoms): 1,434 s on 32 vCPUs (Intel Xeon).", "r²SCAN+rVV10 force constants and dipole derivatives by finite differences in VASP, after a rough warm-up in PBEsol, 2 runs (116 atoms): 8,350 to 8,655 s each on 32 vCPUs (Intel Xeon).", "r²SCAN+rVV10 forces in two fields along the normal in VASP, after a rough warm-up in PBEsol (116 atoms): 952 s on 32 vCPUs (AMD EPYC).", "rev-vdW-DF2 relaxation in VASP, after a rough warm-up in PBEsol (116 atoms): 1,517 s on 16 vCPUs (Intel Xeon).", "rev-vdW-DF2 force constants and dipole derivatives by finite differences in VASP, after a rough warm-up in PBEsol (116 atoms): 14,269 s on 16 vCPUs (AMD EPYC).", "rev-vdW-DF2 forces in two fields along the normal in VASP, after a rough warm-up in PBEsol (116 atoms): 1,015 s on 16 vCPUs (Intel Xeon).", "PBEsol relaxation in VASP, after a rough warm-up in PBEsol (116 atoms): 656 s on 16 vCPUs (Intel Xeon).", "PBEsol force constants and dipole derivatives by finite differences in VASP, after a rough warm-up in PBEsol (116 atoms): 5,935 s on 16 vCPUs (Intel Xeon).", "PBEsol Born charges by perturbation theory in VASP, after a rough warm-up in PBEsol (116 atoms): 4,105 s on 16 vCPUs (Intel Xeon).", "PBEsol forces in two fields along the normal in VASP, after a rough warm-up in PBEsol (116 atoms): 743 s on 16 vCPUs (Intel Xeon)."]}